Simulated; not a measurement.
{"formula": "TaMnCoGa", "space_group": "F-43m", "property": "infrared spectrum", "method": {"name": "r²SCAN, from the harmonic vibrations at Γ and the Born charges", "program": "dft", "known_error": "In our tests of r²SCAN on 200 measured infrared and Raman lines of 41 crystals, half of the frequencies were within 1.6% and nine in ten within 7%, soft ones worst, but no intensity was compared with a measurement."}, "notes": ["By symmetry, the optical modes are 3T2, seen in both Raman and infrared spectra.", "The lines are at their harmonic, transverse frequencies. Stability away from Γ wasn't calculated. Intensities are areas, averaged over directions and for a mole of the formula as it's written. A relative one has the largest as 100. Only the main shares of the kinetic energy are given.", "The values leave out spin–orbit coupling.", "The remaining notes are on the crystal's structure and ground state.", "r²SCAN puts the magnetic metals Cr, Fe and Co too low in energy beside many of their compounds, so one that has been made can seem unstable, most of all where that element is among its competing phases.", "In an intermetallic compound, boride, carbide or silicide of a transition metal, the gap in r²SCAN can be too wide as well as too narrow."], "caution": "Some of these results are doubtful; see the notes after them.", "values": {"infrared_active_lines": 3, "strongest_line_cm-1": null}, "structure": {"cell": {"a": 5.894}, "sites": [["Ta", "4a", 0, 0, 0], ["Mn", "4c", 0.25, 0.25, 0.25], ["Co", "4d", 0.75, 0.75, 0.75], ["Ga", "4b", 0.5, 0.5, 0.5]], "relaxed_in": "r²SCAN", "starting_structure": "a calculated one from the Open Quantum Materials Database"}, "ground_state": {"method": "r²SCAN", "program": "dft", "energy_above_hull_meV_per_atom": 139, "magnetic_order": "none"}, "notes_on_the_results": {"notes": ["In r²SCAN the gap is only 0.19 eV, under the 0.3 eV that we ask of an infrared spectrum. So the spectrum's numbers are only as calculated, and none but the number of lines counts as a value.", "The Born charges, as means over directions and each element's atoms, are 6.97 for Ta, −5.31 for Mn, −4.77 for Co and 3.12 for Ga. A flat surface's strongest phonon polariton, at which the permittivity is −1, lies at 313 cm⁻¹, and most of its motion is that of lines of higher frequency than the one at 239 cm⁻¹."]}, "run_times": {"this_property": ["r²SCAN DFPT Γ-point phonons, permittivity and Born charges with their ground state (4 atoms, 9×9×9 k-mesh, further k-points of its own for the field's response): 51 s on 4 vCPUs (AMD EPYC)."]}}